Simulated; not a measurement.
{"formula": "Y3Ni6Al2", "space_group": "Im-3m", "property": "vacancy", "of": {"defect": "Ni vacancy", "charge": 0}, "method": {"name": "r²SCAN supercell, relaxed in a fixed cell", "program": "dft", "known_error": "In 25 pure metals the vacancy's energy was 0.3 eV from the measured one on average and up to 1.1 eV off; no alloy or metallic compound was checked, and of magnetic compounds only two oxides, whose O vacancies were 0.3 and 0.9 eV too high."}, "notes": ["It is in a supercell of 88 atoms that repeats every 12.6 Å.", "In the compound the chemical potential of Ni is at most its element's, and wherever it is lower, the vacancy costs less by as much."], "structure": {"cell": {"a": 8.882}, "sites": [["Y", "12e", 0.2942, 0, 0], ["Ni", "24h", 0, 0.3332, 0.3332], ["Al", "8c", 0.25, 0.25, 0.25]], "relaxed_in": "r²SCAN", "starting_structure": "a measured one from the Crystallography Open Database"}, "values": {"formation_energy_with_its_atom_put_in_its_element_eV": 1.75, "the_same_with_no_atom_moved_eV": 1.89, "element_as": "ferromagnetic fcc Ni (space group Fm-3m)", "change_of_net_moment_muB": 0.0}, "ground_state": {"method": "r²SCAN", "program": "dft", "energy_above_hull_meV_per_atom": 0, "magnetic_order": "none"}, "notes_on_the_results": {"notes": ["Relaxing moves the nearest atoms: 2 Al by 0.01 Å outwards; 4 Ni by 0.07 Å outwards; 2 Y by 0.14 Å inwards.", "A learned potential (PET-OMat) gave DFT its first guess, and found no other low minimum by pushing the atoms around this vacancy."]}, "run_times": {"this_property": ["The learned potential PET-OMat, relaxations of a supercell with a vacancy (87 atoms, 1 defect position): 46 s on 16 vCPUs (AMD EPYC).", "r²SCAN relaxation in a fixed cell, 2 runs (16 k-points, 4 steps): 42 s (87 atoms) and 57 s (88 atoms) on 16 vCPUs (AMD EPYC).", "r²SCAN single point, 5 runs: from 16 s (22 atoms, 500 k-points) to 3.4 min (87 atoms, 5×5×5 k-mesh) on 16 vCPUs (AMD EPYC), summing to 8.2 min.", "r²SCAN single point (22 atoms, 4×4×4 k-mesh): 10 s on 4 vCPUs (AMD EPYC).", "Together these used 2.8 vCPU-hours.", "Its runs, timed or not, include those on the perfect crystal, but not any shared ones behind its element's energy."]}}